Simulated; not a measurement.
{"formula": "GaGeS3", "space_group": "C2/m", "property": "band gap", "method": {"name": "HSE06, without phonons or spin–orbit coupling, but for the values that name the coupling", "program": "dft", "known_error": "In our tests on 150 semiconductors to which it gave 1 to 4 eV, HSE06 missed the measured gap by 0.3 eV on average, and was up to about 1 eV too narrow in ionic ones."}, "notes": ["HSE06's band edges were sought on its k-mesh, at points where the ground state's bands lie at or near their edges, and where its own levels pointed to a narrower gap. So a place that symmetry doesn't fix is usually taken from those bands, and is only rough.", "Coordinates of k are in the reciprocal axes of the conventional cell."], "structure": {"cell": {"a": 13.516, "b": 3.467, "c": 9.367, "beta": 98.16}, "sites": [["Ga", "4i", 0.0811, 0, 0.4607], ["Ge", "4i", 0.4115, 0, 0.2037], ["S", "4i", 0.1338, 0, 0.9404], ["S", "4i", 0.3232, 0, 0.3893], ["S", "4i", 0.4231, 0, 0.7263]], "relaxed_in": "r²SCAN+rVV10", "starting_structure": "a calculated one from the Alexandria database"}, "values": {"band_gap_eV": 2.19, "gap_type": "indirect", "valence_top_at": "near k = (0, 0.16, 0)", "conduction_bottom_at": "Γ", "least_direct_gap_eV": 2.58, "least_direct_gap_at": "near k = (0.14, 0, −0.07)", "band_gap_with_spin_orbit_eV": 2.19}, "ground_state": {"method": "r²SCAN+rVV10", "program": "dft", "energy_above_hull_meV_per_atom": 103, "band_gap_eV": 1.66, "magnetic_order": "none"}, "notes_on_the_results": {"notes": ["At their nearest, the two edges' k-points lie 0.30 Å⁻¹ apart.", "Spin–orbit coupling doesn't change the gap in r²SCAN on this structure, and so is taken not to change HSE06's."]}, "run_times": {"this_property": ["HSE06 single point with band energies (10 atoms, 60 k-points, bands at 8 k-points): 24 s on 16 vCPUs (AMD EPYC).", "r²SCAN single point, 2 runs (10 atoms): 7 s (60 k-points) and 17 s (180 k-points) on 4 vCPUs (AMD EPYC).", "r²SCAN single point with band energies (10 atoms, 60 k-points, bands at 89 k-points): 7 s on 16 vCPUs (AMD EPYC).", "r²SCAN single point with band energies, 2 runs (10 atoms, 60 k-points): 7 s (bands at 13 k-points) and 8 s (bands at 11 k-points) on 4 vCPUs (AMD EPYC).", "r²SCAN+SOC single point with band energies (10 atoms, 60 k-points, with a search for the band edges over many further k-points): 11 s on 16 vCPUs (AMD EPYC).", "Together these used 14 vCPU-minutes.", "Of these, the runs added for a study of the band edges with spin–orbit coupling (methods run: r²SCAN, r²SCAN+SOC) used 7.4 vCPU-minutes.", "A calculation may also rest on runs that weren't added for it."]}}